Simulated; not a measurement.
{"formula": "NbV2P", "space_group": "Cmcm", "property": "relaxed structure and formation energy", "method": {"name": "r²SCAN", "program": "dft", "known_error": "On compounds other than oxides and halides in our tests, it missed measured formation enthalpies by 0.06 eV per atom and volumes by 1.6% on average. Its competing phases and elements may have used any of our builds. Put on one zero, their energies agreed within 0.13 meV per atom in nine of ten, but about one magnetic run in fifty ended in another state."}, "notes": ["A learned potential took the relaxation's first steps, and DFT finished it. No distortion of lower symmetry was looked for, except any that an order of spins or orbitals brings, so the crystal may be unstable against one.", "The hull is built from a list of measured and predicted phases of these elements, in the same method. Most of those were relaxed by a learned potential and then loosely by DFT, which in a few left the potential's cell as it was.", "In our tests the cohesive energies of 22 transition metals missed by 0.4 eV per atom on average, and a compound carries its elements' errors in proportion.", "The states at the Fermi level are averaged over about 0.1 eV.", "The formation energy is relative to bcc Nb, bcc V and black P (measured enthalpies usually start from red P or else from white P, which lies higher).", "Our list of phases has no other structure of this formula, so none was compared."], "values": {"formation_energy_eV_per_atom": -0.786, "energy_above_hull_meV_per_atom": 0, "cohesive_energy_eV_per_atom": 5.58, "band_gap_eV": 0.0, "states_at_fermi_level_per_eV_per_atom": 0.5, "unenhanced_sommerfeld_coefficient_mJ_per_K2_per_mol_of_atoms": 1.18, "density_g_per_cm3": 6.7, "volume_Å3_per_atom": 13.99, "magnetic_order": "none", "dimensions_of_bonding": 3, "is_polar": false, "nearest_neighbours_Å": {"V–P": 2.36, "Nb–P": 2.58}, "neighbours": {"Nb": "3 P (2 at 2.58 and 1 at 2.63 Å), 10 V (4 at 2.83, 4 at 2.94 and 2 at 3.19 Å) and 2 Nb at 3.30 Å", "V": "3 P (2 at 2.36 and 1 at 2.44 Å), 6 V (4 at 2.60 to 2.91 and 2 at 3.30 Å) and 5 Nb (2 at 2.83, 2 at 2.94 and 1 at 3.19 Å)", "P": "6 V (4 at 2.36 and 2 at 2.44 Å) and 3 Nb (2 at 2.58 and 1 at 2.63 Å)"}, "lowest_mixture_of_other_formulas": [{"formula": "NbVP", "space_group": "Pnma", "share_of_atoms": 0.562, "formation_energy_eV_per_atom": -0.99, "structure_is_from": "the Materials Project"}, {"formula": "V3P", "space_group": "P4_2/n", "share_of_atoms": 0.25, "formation_energy_eV_per_atom": -0.735, "structure_is_from": "the Materials Project"}, {"formula": "NbV2", "space_group": "P6_3/mmc", "share_of_atoms": 0.188, "formation_energy_eV_per_atom": -0.063, "structure_is_by_analogy": true}], "energy_above_that_mixture_meV_per_atom": -33}, "structure": {"cell": {"a": 3.3, "b": 9.229, "c": 7.35}, "sites": [["Nb", "4c", 0, 0.043, 0.25], ["V", "8f", 0, 0.3507, 0.0521], ["P", "4c", 0, 0.758, 0.25]], "relaxed_in": "r²SCAN", "before_relaxation": {"source": "a calculated one from the Alexandria database", "space_group": "Cmcm", "cell": {"a": 3.317, "b": 9.274, "c": 7.379}, "sites": [["Nb", "4c", 0, 0.0437, 0.25], ["V", "8f", 0, 0.3512, 0.0522], ["P", "4c", 0, 0.7582, 0.25]]}}, "notes_on_the_results": {"notes": ["Through its 3 P, Nb shares edges with 2 V, and corners with 6 Nb (Nb–P–Nb 80 to 140°) and 14 V. Through its 3 P, V shares edges with 1 Nb and 3 V, and corners with 7 Nb and 9 V (V–P–V 89 to 137°).", "The relaxed crystal is itself among the listed phases, one from Alexandria.", "No lower state came from starting with parallel or opposed spins."]}, "run_times": {"relaxation_and_ground_state": ["The learned potential PET-OMat, first guess at the structure, which DFT may not use (8 atoms): 6 s on 4 vCPUs (Intel Xeon).", "r²SCAN single point, 7 runs (8 atoms): from 5 s (80 k-points, spin-polarised) to 15 s (288 k-points, spin-polarised, light settings) on 4 vCPUs, summing to 77 s.", "r²SCAN single point (8 atoms, 288 k-points, spin-polarised, light settings): 3 s on one H100 GPU.", "r²SCAN single point, 3 runs: from 9 s to 13 s (both of those: 16 atoms, 144 k-points, spin-polarised, light settings) on 16 vCPUs (AMD EPYC), summing to 32 s.", "r²SCAN relaxation (8 atoms, 400 k-points, 7 steps): 6 s on 16 vCPUs (AMD EPYC).", "r²SCAN single point with band energies (8 atoms, 432 k-points, bands at 330 k-points): 14 s on 4 vCPUs (Intel Xeon 6975P-C).", "Together these used 17 vCPU-minutes and 3 s of an H100."]}}